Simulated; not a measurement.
{"formula": "Na5Al3F14", "space_group": "P4/mnc", "property": "relaxed structure and ground state", "method": {"name": "r²SCAN", "program": "VASP 6.6.1", "in_general": "The crystal is relaxed with density functional theory in VASP, a plane-wave PAW code, using r²SCAN, a meta-GGA functional, with spin. DFT starts from a learned potential's guess (PET-MAD or PET-OMat) where that lies near the starting structure, and from the starting structure too where the guess goes far. A few collinear magnetic orders are tried wherever a moment survives, and the relaxation keeps the starting symmetry unless such an order lowers it. All this is at 0 K, for perfectly ordered crystals, without zero-point energy, spin–orbit coupling, a Hubbard U or long-range dispersion forces. VASP gives the energies, forces and stresses, and our own optimiser moves the atoms and the cell, with the stress corrected for the finite cutoff."}, "values": {"volume_Å3_per_atom": 11.34, "density_g_per_cm3": 3.07, "formation_energy_eV_per_atom": -3.541, "cohesive_energy_eV_per_atom": 4.81, "band_gap_eV": 7.85, "least_direct_gap_eV": 7.88, "magnetic_order": "none"}, "structure": {"cell": {"a": 6.943, "c": 10.351}, "sites": [["Na", "2a", 0, 0, 0], ["Na", "8g", 0.2201, 0.7201, 0.25], ["Al", "2b", 0, 0, 0.5], ["Al", "4c", 0, 0.5, 0], ["F", "4e", 0, 0, 0.3268], ["F", "8h", 0.2521, 0.5737, 0], ["F", "16i", 0.0412, 0.3194, 0.1209]], "relaxed_in": "r²SCAN", "starting_structure": "a measured one from the Crystallography Open Database", "before_relaxation": {"space_group": "P4/mnc", "cell": {"a": 7.014, "c": 10.402}, "sites": [["Na", "2a", 0, 0, 0], ["Na", "8g", 0.2232, 0.7232, 0.25], ["Al", "2b", 0, 0, 0.5], ["Al", "4c", 0, 0.5, 0], ["F", "4e", 0, 0, 0.3289], ["F", "8h", 0.2523, 0.5642, 0], ["F", "16i", 0.0364, 0.3206, 0.1198]]}}, "measured": ["Measured at an unlisted temperature: a = 7.014 Å and c = 10.402 Å (Jacoboni et al., Journal of Solid State Chemistry, 1981; COD 9012139). The relaxed volume is 2.5% smaller. In the measured cell, the relaxed fractional coordinates put every atom within 0.07 Å of its measured place."], "notes_on_the_results": {"notes": ["Relaxed Na₅Al₃F₁₄: space group P4/mnc, 44 atoms in the primitive cell, 11.34 Å³ per atom, 3.07 g/cm³", "Neighbours: Na1 has 8 F at 2.56 Å [distorted NaF₈ cube]. Na2 has 8 F (4 at 2.24 to 2.27 and 4 at 2.60 to 2.79 Å) [2 more F at 3.33 Å]. Al1 and Al2 have 6 F at 1.79 to 1.82 Å [AlF₆ octahedron]. F1 has 1 Al at 1.79 Å and 4 Na at 2.60 Å. F2 has 2 Al at 1.80 and 1.82 Å (147° apart) and 2 Na at 2.79 Å. F3 has 1 Al at 1.79 Å and 3 Na (1 at 2.24, 1 at 2.27 and 1 at 2.56 Å). The shortest Na–Al distance is 3.37 Å, Al–Al 3.47 Å and Na–Na 3.50 Å.", "Formation energy: −3.541 eV per atom, from bcc Na (space group Im-3m), fcc Al (space group Fm-3m) and F₂ molecules.", "Cohesive energy: 4.81 eV per atom, from free atoms. The elements' own are Na 1.08, Al 3.60, F 0.84.", "Magnetism: no moments survive from a start with parallel spins.", "Band gap (r²SCAN): 7.85 eV, indirect, from M to Γ. The least direct gap is 7.88 eV, at Γ."]}, "run_times": {"this_calculation": ["The learned potential PET-MAD, first guess at the structure, which DFT may not use (44 atoms): 10 s on 4 vCPUs (Intel Xeon).", "VASP, r²SCAN single point (44 atoms, 18 k-points, spin-polarised, light settings): 16 min on 4 vCPUs (AMD EPYC).", "VASP, r²SCAN single point (44 atoms, 36 k-points): 6.1 min on 16 vCPUs (AMD EPYC).", "The learned potential PET-OMat, finite-difference Hessian to precondition DFT's relaxation (44 atoms): 11 s on 4 vCPUs (Intel Xeon).", "VASP, r²SCAN relaxation (44 atoms, 18 k-points, 3 steps): 14 min on 16 vCPUs (AMD EPYC).", "VASP, r²SCAN single point with band energies (44 atoms, 36 k-points, bands at 50 k-points): 12 min on 16 vCPUs (AMD EPYC).", "Together these used 9.5 vCPU-hours."]}}